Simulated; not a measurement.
{"formula": "K2NiP2", "space_group": "Cmcm", "property": "band gap under pressure", "method": {"name": "r²SCAN, from cells of slightly less and more volume with the shape and atoms relaxed, at 0 K", "program": "dft", "known_error": "In our tests of r²SCAN on nine mostly stiff crystals without moments, the gap's dE/d ln V was on average 1.0 eV from the measured one and its dE/dP 7 meV per GPa, though a soft crystal's error per GPa can be many times that."}, "caution": "Some of these results are doubtful; see the notes after them.", "values": {"gap_slope_with_pressure_meV_per_GPa": -56.4, "gap_slope_with_log_volume_eV": 1.51, "least_direct_gap_slope_with_log_volume_eV": 0.5, "hydrostatic_bulk_modulus_GPa": 26.7}, "structure": {"cell": {"a": 6.407, "b": 13.724, "c": 5.55}, "sites": [["K", "4c", 0, 0.2125, 0.25], ["K", "4c", 0, 0.5843, 0.25], ["Ni", "4a", 0, 0, 0], ["P", "8g", 0.1698, 0.8998, 0.25]], "relaxed_in": "r²SCAN", "starting_structure": "a measured one from the Crystallography Open Database"}, "ground_state": {"method": "r²SCAN", "program": "dft", "energy_above_hull_meV_per_atom": 0, "band_gap_eV": 0.72, "magnetic_order": "none"}, "notes_on_the_results": {"notes": ["With 2% less and more volume (steps of 0.02 in ln V), and the shape and atoms relaxed, the pressure changes by +0.56 and −0.51 GPa, which is a bulk modulus of 26.7 GPa. Each 1% of volume changes a by 0.34%, b by 0.46% and c by 0.20%.", "The r²SCAN gap changes by −31 meV when squeezed and by +30 meV when stretched, so dE/d ln V is 1.51 eV and dE/dP is −56.4 meV per GPa.", "The least direct gap changes by −11 meV when squeezed and by +9 meV when stretched, so its dE/d ln V is 0.50 eV and its dE/dP is −18.8 meV per GPa.", "A slope of under 1 eV in the volume is within the method's error, so even its sign is unsure.", "The remaining notes are on the crystal's structure and ground state.", "At its size, the gap in r²SCAN is typically 20 to 40% too narrow, by our tests, and can be under half the real one."]}, "run_times": {"this_property": ["r²SCAN relaxation in a fixed cell, 6 runs (10 atoms, 160 k-points): from 7 s (1 step) to 12 s (4 steps) on 16 vCPUs (AMD EPYC), summing to 62 s.", "r²SCAN single point with band energies, 3 runs (10 atoms, 90 k-points, bands at 37 k-points): 9 to 12 s each on 4 vCPUs (AMD EPYC), summing to 33 s.", "Together these used 19 vCPU-minutes."]}}